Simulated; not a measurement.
{"material": "amorphous B₇₆H₂₄ at 2.201 g/cm³", "family": "covalent amorphous films", "design": {"base": "B", "second": "H", "second_percent": 24, "third": null, "third_percent": 0, "fourth": null, "fourth_percent": 0, "packing": 102}, "nominal_atomic_percent": {"B": 76.0, "H": 24.0}, "method": "One cell of this glass, which learned potentials quenched from the melt and DFT then relaxed. One cell's values scatter about the glass's. Springs hindered gas molecules from forming while it was hot, and where there is Si they also hinder any O from bonding to C or H. The density is an input. So fast a quench leaves far more dangling bonds than a real film has, and the composition may really crystallise or unmix. VASP then calculated the cells in r²SCAN+rVV10 at one k-point, without spin. A cell counts as relaxed if no force is over 0.15 eV/Å. A learned potential proposes how the ions follow a strain or a field, and directions in which it slides are pinned. That can leave one cell's modulus a fifth too high. The moduli are Voigt's averages, an upper bound. Neighbours are counted within 0.4 Å of the sum of their covalent radii but not across four-membered rings, and their means are over the atoms other than hydrogen. The mean bond length averages each kind of bond's median, and leaves out bonds to hydrogen. The formation energy is from the elements' crystals and molecules, whose runs had their own cutoff and k-meshes, with no correction. The electrons' responses are plain r²SCAN's. The spectrum is of independent electrons on a finer mesh, with the empty bands raised by HSE06's shift. The index is at 633 nm, from ε∞ in a finite field, with that spectrum's dispersion. A defect's absorption can pull a cell's index below √ε∞.", "check_against_measurements": {"summary": "Against measurements on deposited films, at their measured densities, this method's mean error, and its root-mean-square error in a change, were: Young's modulus 15% high and 31% (9 cases, and 4 with no value); index 31% high and 76% (10 cases, and 7 with no value); dielectric constant κ 4% low and 23% (13 cases, and 1 with no value). Over amorphous materials of all sorts, they were 1% high and 2% for 50 bond lengths, and 1% high and 13% for 53 coordination numbers. The index did no better than predicting no change. No formation energy or thermal conductivity was compared.", "properties": {"Young's modulus": {"bar": "missed, with an error in a change of 31%, against a bar of 22% and 143% for predicting no change", "least_change_taken_as_resolved": "37%"}, "dielectric constant κ": {"bar": "missed, with an error in a change of 23%, against a bar of 15% and 40% for predicting no change", "least_change_taken_as_resolved": "27%"}, "mean bond length": {"bar": "missed, with an error in a change of 2.7% among films, against a bar of 2% and 22% for predicting no change", "least_change_taken_as_resolved": "4%"}, "mean coordination number": {"bar": "missed, with an error in a change of 13% (15% among films), against a bar of 10% and 69% for predicting no change", "least_change_taken_as_resolved": "17%"}}, "failed": {"refractive index": "an error in a change of 76%, against a bar of 3.5% and 18% for predicting no change"}}, "caution": "Some of these results are doubtful; see the notes after them.", "atoms_in_the_cell": {"B": 93, "H": 29}, "density_g_per_cm3": 2.201, "youngs_modulus_gpa": 265.135, "mean_coordination": 6.086, "mean_bond_length_angstrom": 1.747, "formation_energy_ev_per_atom": 0.153, "pressure_gpa": 15.776, "bulk_modulus_gpa": 172.169, "shear_modulus_gpa": 106.622, "failures": [], "structure_from_the_learned_potential": {"cubic_cell_side_angstrom": 9.207, "positions_angstrom": {"B": [[7.93, 4.261, 6.297], [1.386, 3.686, 1.153], [7.601, 2.336, 3.776], [4.288, 2.193, 0.504], [6.262, 9.018, 3.872], [4.614, 4.504, 5.823], [3.222, 8.931, 1.313], [7.159, 6.725, 0.364], [4.568, 1.469, 5.613], [4.509, 5.858, 8.486], [8.148, 1.639, 5.223], [6.145, 0.087, 0.523], [8.909, 8.215, 2.066], [5.738, 2.283, 6.768], [5.404, 5.75, 6.775], [7.194, 5.082, 0.224], [0.833, 7.817, 3.431], [1.725, 5.915, 7.52], [8.91, 1.913, 2.679], [0.631, 0.589, 7.262], [5.763, 0.606, 6.719], [5.102, 9.057, 8.259], [6.037, 1.484, 3.1], [5.396, 8.905, 5.339], [3.413, 7.592, 2.29], [0.682, 2.211, 7.791], [1.737, 0.276, 0.636], [8.209, 5.511, 2.884], [8.999, 3.284, 1.667], [3.141, 8.048, 6.357], [4.416, 0.5, 0.497], [1.961, 1.137, 8.259], [5.001, 5.168, 2.176], [7.641, 7.197, 2.151], [5.478, 6.105, 3.553], [0.151, 3.096, 9.187], [1.971, 6.708, 2.539], [6.175, 4.29, 1.333], [6.172, 7.605, 3.007], [7.108, 6.406, 3.734], [7.236, 1.521, 6.66], [2.52, 2.44, 1.32], [5.923, 8.133, 7.104], [3.029, 6.843, 5.062], [2.131, 0.973, 2.2], [7.818, 4.42, 1.724], [6.322, 7.936, 8.807], [7.566, 4.187, 8.044], [4.729, 5.998, 5.023], [7.532, 7.523, 7.782], [7.083, 5.547, 7.001], [2.435, 7.259, 0.96], [5.623, 1.439, 1.443], [7.109, 3.008, 5.501], [4.864, 6.863, 2.161], [8.509, 1.861, 0.942], [6.136, 7.665, 1.323], [6.96, 1.656, 0.375], [0.336, 8.421, 0.472], [5.818, 2.911, 0.54], [1.321, 2.756, 2.625], [4.437, 4.461, 7.503], [2.951, 6.485, 8.777], [4.123, 7.528, 7.734], [2.998, 4.909, 8.152], [5.002, 3.066, 8.211], [5.551, 5.866, 0.611], [6.711, 2.736, 8.186], [4.735, 2.307, 4.024], [4.703, 0.586, 3.94], [8.34, 1.227, 7.889], [1.893, 5.544, 5.714], [2.287, 7.609, 7.739], [6.54, 4.672, 3.051], [7.233, 0.048, 5.413], [7.784, 0.694, 3.831], [3.35, 9.157, 3.103], [1.816, 2.756, 8.973], [0.754, 7.058, 1.385], [3.301, 5.09, 4.928], [0.088, 0.182, 3.169], [4.699, 7.376, 6.005], [1.321, 8.743, 8.346], [2.555, 7.767, 3.753], [8.387, 5.926, 1.209], [8.737, 8.716, 8.144], [8.062, 0.374, 0.246], [1.705, 7.105, 6.246], [2.974, 4.322, 6.459], [1.758, 0.138, 3.791], [5.367, 3.144, 5.346], [6.242, 3.217, 3.892], [0.217, 0.562, 1.498]], "H": [[1.75, 0.789, 4.77], [3.768, 2.757, 3.528], [7.555, 6.725, 4.768], [3.461, 1.544, 5.992], [7.93, 8.359, 5.724], [2.989, 1.101, 7.703], [1.643, 3.234, 3.652], [8.026, 6.486, 7.262], [9.183, 5.282, 3.502], [3.01, 9.168, 6.096], [2.577, 3.718, 8.513], [9.088, 4.271, 6.105], [0.672, 5.63, 7.964], [0.687, 7.593, 5.926], [0.364, 5.971, 0.725], [4.079, 2.185, 8.295], [0.754, 2.916, 6.853], [3.973, 4.594, 2.24], [0.088, 1.833, 5.319], [3.71, 2.98, 1.446], [7.613, 5.415, 5.785], [1.817, 4.765, 1.11], [2.508, 3.247, 6.389], [1.945, 5.575, 2.837], [0.182, 7.256, 4.222], [3.051, 4.518, 3.94], [0.961, 5.152, 5.118], [0.79, 0.407, 6.126], [8.831, 4.048, 8.469]]}}, "structure_relaxed_by_dft": {"cubic_cell_side_angstrom": 9.207, "positions_angstrom": {"B": [[7.876, 4.253, 6.289], [1.335, 3.635, 1.18], [7.439, 2.288, 3.707], [4.272, 2.173, 0.526], [6.31, 9.052, 3.85], [4.609, 4.482, 5.816], [3.217, 8.889, 1.357], [7.175, 6.74, 0.322], [4.544, 1.526, 5.615], [4.491, 5.852, 8.489], [8.168, 1.687, 5.209], [6.109, 0.059, 0.52], [8.954, 8.226, 2.061], [5.734, 2.272, 6.79], [5.385, 5.741, 6.764], [7.254, 5.1, 0.203], [0.89, 7.788, 3.408], [1.644, 6.053, 7.615], [8.906, 1.816, 2.639], [0.642, 0.609, 7.24], [5.578, 0.659, 6.819], [5.076, 9.036, 8.278], [5.914, 1.508, 3.078], [5.621, 8.921, 5.425], [3.455, 7.529, 2.31], [0.652, 2.237, 7.733], [1.803, 0.402, 0.649], [8.257, 5.534, 2.867], [8.911, 3.234, 1.67], [3.19, 8.028, 6.376], [4.383, 0.474, 0.51], [1.974, 1.221, 8.197], [5.009, 5.172, 2.184], [7.695, 7.19, 2.144], [5.513, 6.134, 3.614], [0.078, 3.121, 9.156], [2.011, 6.65, 2.574], [6.169, 4.322, 1.358], [6.22, 7.61, 3.031], [7.175, 6.351, 3.75], [7.224, 1.446, 6.584], [2.378, 2.272, 1.297], [5.982, 8.216, 7.018], [3.057, 6.81, 5.112], [2.174, 0.828, 2.272], [7.817, 4.425, 1.682], [6.212, 7.88, 8.794], [7.575, 4.178, 8.035], [4.716, 5.997, 5.055], [7.516, 7.523, 7.731], [7.071, 5.565, 7.003], [2.487, 7.163, 1.018], [5.584, 1.437, 1.449], [7.034, 3.017, 5.517], [4.913, 6.873, 2.21], [8.472, 1.831, 0.895], [6.201, 7.673, 1.334], [6.902, 1.649, 0.353], [0.389, 8.406, 0.451], [5.772, 2.938, 0.603], [1.149, 2.794, 2.682], [4.397, 4.46, 7.505], [2.936, 6.491, 8.772], [4.113, 7.54, 7.769], [2.901, 4.946, 8.027], [4.986, 3.094, 8.252], [5.543, 5.936, 0.627], [6.639, 2.794, 8.279], [4.616, 2.267, 4.034], [4.743, 0.568, 3.968], [8.329, 1.195, 7.786], [1.891, 5.502, 5.865], [2.301, 7.679, 7.747], [6.592, 4.695, 3.056], [7.488, 0.045, 5.192], [7.999, 0.785, 3.739], [3.425, 9.096, 3.118], [1.729, 2.812, 8.938], [0.79, 7.066, 1.417], [3.268, 5.067, 4.965], [0.298, 0.262, 3.068], [4.709, 7.332, 6.059], [1.382, 8.829, 8.361], [2.577, 7.713, 3.793], [8.428, 5.901, 1.188], [8.769, 8.709, 8.123], [8.029, 0.382, 0.218], [1.718, 7.116, 6.264], [3.022, 4.216, 6.419], [1.845, 0.088, 3.832], [5.323, 3.131, 5.34], [6.166, 3.206, 3.912], [0.207, 0.57, 1.408]], "H": [[1.796, 0.786, 4.783], [3.635, 2.721, 3.566], [7.615, 6.659, 4.796], [3.424, 1.564, 5.963], [8.165, 8.366, 5.556], [3.023, 1.191, 7.679], [1.53, 3.298, 3.68], [8.042, 6.506, 7.169], [0.047, 5.277, 3.444], [3.135, 9.153, 6.088], [2.482, 3.754, 8.516], [9.046, 4.262, 6.207], [0.571, 5.829, 8.067], [0.715, 7.619, 5.914], [0.411, 5.943, 0.761], [4.009, 2.21, 8.43], [0.746, 2.976, 6.828], [3.966, 4.603, 2.233], [0.098, 1.96, 5.304], [3.592, 2.89, 1.363], [7.573, 5.4, 5.789], [1.83, 4.695, 1.153], [2.551, 3.141, 6.352], [1.89, 5.52, 2.855], [0.173, 7.272, 4.175], [2.993, 4.522, 3.968], [0.941, 5.119, 5.281], [0.818, 0.417, 6.106], [8.893, 4.111, 8.451]]}}, "notes_on_the_results": {"known_limit": "A later test found that the cells of amorphous B₇₆H₂₄ at 2.201 g/cm³ (a packing of 102) have partly unmixed. On average, B is 95% of the atoms in a cell's richer half and 58% in the other, where a random mix would give about 82% and 69%. The means over the cells may therefore depend on their size, and needn't be a uniform film's. "}, "run_times": ["melt and quenches on learned NEPs in LAMMPS, and an anneal on PET-MAD-S 1.6, 6 runs (120 to 122 atoms): 4,497 to 4,666 s each on 4 vCPUs (Intel Xeon).", "r²SCAN+rVV10 relaxation in VASP, 6 runs (120 to 122 atoms): 427 to 1,267 s each on 16 vCPUs (AMD EPYC, Intel Xeon).", "r²SCAN response to a field in VASP, 4 runs (120 to 122 atoms): 647 to 937 s each on 16 vCPUs (AMD EPYC).", "r²SCAN+rVV10 force constants in VASP, 2 runs (120 atoms): 466 to 569 s each on 16 vCPUs (AMD EPYC).", "r²SCAN+rVV10 elastic constants in VASP, 6 runs (120 to 122 atoms): 604 to 1,191 s each on 16 vCPUs (AMD EPYC, Intel Xeon).", "HSE06 levels in VASP, 4 runs (120 to 122 atoms): 41 to 96 s each on 16 vCPUs (AMD EPYC, Intel Xeon).", "r²SCAN optical spectrum in VASP, 4 runs (120 to 122 atoms): 112 to 148 s each on 16 vCPUs (AMD EPYC, Intel Xeon).", "a step, with no result: 4,518 s on 16 vCPUs (AMD EPYC).", "r²SCAN+rVV10 force constants in VASP, with no result: 525 s on 16 vCPUs (AMD EPYC)."]}